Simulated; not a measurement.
{"formula": "YMgPd4In2", "space_group": "R-3m", "property": "orbital make-up of the electronic states", "method": {"name": "r²SCAN, with Löwdin's projections of the states", "program": "our DFT code", "known_error": "In our tests on 61 crystals, our DFT code and VASP agreed within 0.05 eV on a centre and 1 point on a share nine times in ten, but another choice of orbitals often changes a share by 10 to 60% of itself, and typically moves a centre by 0.1 eV, or by 0.3 for an early metal's d and 0.7 for a metal's p."}, "notes": ["Our DFT code projects the states on free atoms' orbitals, made orthogonal by Löwdin's method, and our own script averages over energy, so counts and shares are approximate.", "A shell's centre is the mean energy of the middle 80% of its filled states, over all its element's atoms, and its marks are the means around their 10% and 90% points. Its count includes its share of the bonds, so a formally empty shell has one too.", "Energies are from the Fermi level, and states are counted down to −12 eV, or −17 for Y 4d, In 5s and In 5p. A shell may have gaps between its marks, so its centre is a mean and needn't be a level. Weight in a distant band can pull a mark far out, and the centre too.", "Densities of states are of both spins, and are converged to about 5%, except beside narrow peaks and in dips. Those at the Fermi level are averaged over about 0.1 eV, so beside a steep edge they take in its tail.", "The rest of the states lies in shells that aren't named, such as most elements' outer s, or in no orbital, as between the atoms. Most metals' empty p shells aren't projected on, so their neighbours' counts and shares take in part of that weight.", "The d shell of Y is wide enough to take in part of the neighbours' states, so its weight in the filled states and at the Fermi level can be too high.", "These states are calculated without spin–orbit coupling, which would split In 5p."], "structure": {"cell": {"a": 4.665, "c": 22.88}, "sites": [["Y", "3a", 0, 0, 0], ["Mg", "3b", 0, 0, 0.5], ["Pd", "6c", 0, 0, 0.1266], ["Pd", "6c", 0, 0, 0.3818], ["In", "6c", 0, 0, 0.2478]], "relaxed_in": "r²SCAN", "starting_structure": "a calculated one from the Alexandria database"}, "values": {"filled_shells": {"Y 4d": {"electrons_per_atom": 2.0, "centre_eV": -2.98, "lower_mark_eV": -6.0, "upper_mark_eV": -0.4}, "Pd 4d": {"electrons_per_atom": 9.4, "centre_eV": -3.22, "lower_mark_eV": -4.4, "upper_mark_eV": -2.0}, "In 5s": {"electrons_per_atom": 1.2, "centre_eV": -6.22, "lower_mark_eV": -7.8, "upper_mark_eV": -1.7}, "In 5p": {"electrons_per_atom": 2.4, "centre_eV": -2.99, "lower_mark_eV": -5.2, "upper_mark_eV": -0.4}}, "states_at_the_fermi_level_per_eV_per_atom": 0.32, "mean_states_per_eV_per_atom_in_ranges_from_the_fermi_level": {"−1.5 to 0 eV": 0.39, "−0.3 to 0 eV": 0.37, "0 to 0.3 eV": 0.38, "0 to 1.5 eV": 0.36}, "shares_at_the_fermi_level_percent": {"In 5p": 35, "Pd 4d": 27, "Y 4d": 17, "In 5s": 5, "the rest": 17}, "states_at_the_fermi_level_per_eV_per_atom_of_its_element": {"Y 4d": 0.42, "Pd 4d": 0.17, "In 5s": 0.06, "In 5p": 0.44}}, "ground_state": {"method": "r²SCAN", "program": "our DFT code", "energy_above_hull_meV_per_atom": 18, "magnetic_order": "none"}, "notes_on_the_results": {"notes": ["Within 1.5 eV of the Fermi level the density of states, per eV and atom and averaged over about 0.1 eV, is highest (0.63) at −0.75 eV. It stays above half of that from −0.97 to −0.03 eV. Within 1.5 eV of the Fermi level it is lowest (0.19) at −1.10 eV."]}, "run_times": {"this_property": ["Our DFT code, r²SCAN single point with density of states (8 atoms, 9×9×9 k-mesh, 17×17×17 k-mesh for the density of states): 27 s on 16 vCPUs (AMD EPYC)."]}}